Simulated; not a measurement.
{"formula": "EuOs4Sb12", "space_group": "Im-3", "property": "sound speeds, the Debye temperature, and rough estimates of the thermal conductivity", "method": {"name": "Christoffel's equation for sound, starting from the crystal as relaxed in LDA", "program": "dft", "run_in": "LDA", "by_quantity": ["Debye temperature, longitudinal speed of sound, transverse speed of sound: LDA, from the elastic constants"], "in_general": "The elastic constants, from strained cells in the ground state's own method, give the speeds and the Debye temperature. Cahill's model gives the conductivity of a glass, and Slack's formula a rough one for the crystal, with no scattering calculated and the anharmonicity guessed from Poisson's ratio. In our test on 51 measured crystals, with r²SCAN's elastic constants, Slack's was typically off by a factor of 2.6, either way. The ground state's own program gives the stresses. Our own scripts fit the elastic constants to them, and apply the published formulas."}, "values": {"longitudinal_sound_speed_of_a_polycrystal_in_km/s": 4.3, "shear_sound_speed_of_a_polycrystal_in_km/s": 2.28, "Debye_mean_of_the_sound_speeds_in_km/s": 2.53, "highest_sound_speed_in_any_direction_in_km/s": 4.67, "lowest_sound_speed_in_any_direction_in_km/s": 2.0, "acoustic_impedance_of_a_polycrystal_in_MRayl": 42.8, "Debye_temperature_from_the_elastic_constants_in_K": 263, "least_lattice_thermal_conductivity_at_300_K_by_Cahill's_model_in_W/(m_K)": 0.57, "lattice_thermal_conductivity_at_300_K_by_Slack's_formula_in_W/(m_K)": null}, "structure": {"cell": {"a": 9.251}, "sites": [["Eu", "2a", 0, 0, 0], ["Os", "8c", 0.25, 0.25, 0.25], ["Sb", "24g", 0, 0.1568, 0.3404]], "relaxed_in": "LDA", "starting_structure": "a calculated one from the Materials Project"}, "notes_on_the_results": {"notes": ["Sound, from the elastic constants by the DFT code's LDA: in a polycrystal 4.30 km/s lengthwise and 2.28 in shear, from a bulk modulus of 115 GPa, a shear modulus of 51.9 GPa and a density of 9.96 g/cm³. Its acoustic impedance is 42.8 MRayl.", "The three waves' speeds in km/s are 4.67, 2.00 and 2.00 along a. Over all directions they range from 2.00 to 4.67.", "Debye temperature: 263 K, from a mean speed of 2.53 km/s, which is over the single crystal's directions and weights the slowest waves most.", "Cahill's model gives 0.57 W/(m K) at 300 K for the conductivity that its lattice would have as a glass, which is roughly the least that it could have.", "In LDA it is a metal, whose electrons carry and scatter heat, so Slack's estimate is left out."]}, "run_times": {"this_calculation": ["LDA relaxation in a fixed cell for the elastic constants, 3 runs (17 atoms, 9×9×9 k-mesh, spin-polarised): from 62 s (3 steps) to 16 min (5 steps) on 16 vCPUs, summing to 26 min."]}}